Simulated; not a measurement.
{"reaction": "Si(CF3)(OMe)3 → Si(CF3)(OMe)2 + OMe", "what": "Loss of OMe from trimethoxy(trifluoromethyl)silane as a radical, in the gas", "ligands": {"CF3": "trifluoromethyl", "OMe": "methoxo"}, "about": "Each species is calculated as one uncharged molecule in vacuum, in its lowest form found, whatever its form in a real solid, liquid or vapour. Molecules are chosen to fill series, and some have never been made.", "series": ["Loss of OMe from M(CF3)(OMe)3 as a radical, in the gas", "Loss of X from Si(CF3)X3 as a radical, in the gas", "Loss of OMe from Si(OMe)3Z as a radical, in the gas"], "method": {"program": "The DFT code, in Gaussian basis sets, with all electrons and scalar relativity (X2C).", "structures": "Shapes, conformers and spins were searched with the learned potential OrbMol-v2. The lowest few of each spin were then relaxed in PBE0-D3(BJ), which also gave the harmonic vibrations. That used x2c-TZVPPall on C and H, and the energies' basis on other atoms.", "energies": "Single points on those structures, each with a search for lower electronic states, in x2c-TZVPPall (quadruple zeta from K on) with added diffuse functions, and with no counterpoise correction. Open shells are unrestricted, and so is a singlet where that lowers it. Each species has the spin that is lowest in ωB97M-V, which is the main method. ωB97M(2) is a double hybrid.", "CCSD(T)": "On restricted Hartree–Fock orbitals, in x2c-TZVPPall, plus MP2's change on going to x2c-QZVPPall with added diffuse functions. Hf to Hg instead have cc-pwCVTZ-PP and cc-pwCVQZ-PP, with core potentials. The valence is correlated, with any shells just under it, and the rest is frozen. It isn't extrapolated to a complete basis.", "thermal_terms": "An ideal gas at 1 bar, of rigid rotors with PBE0-D3(BJ)'s unscaled harmonic vibrations. The entropy of modes under about 100 cm⁻¹ is damped by Grimme's formula. Only one conformer counts, so entropies and free energies of floppy molecules are rough. All the methods share these terms, and the spin–orbit shift.", "charges_and_bond_orders": "Intrinsic charges and spin populations come from the DFT code's own form of intrinsic atomic orbitals, and bond orders are Wiberg–Mayer indices in similar orbitals.", "spin_orbit_coupling": "Only degenerate radicals' first-order lowering is counted, from their PBE0 orbitals, or for a free atom from the DFT code's built-in PBE atom."}, "check_against_measurements": "This reaction counts as unchecked, as the check had too few cases like it. On 36 measured main-group bond enthalpies (nearly all to H, halogens or alkyls, and none of them to Ga or In), ωB97M-V is off by a mean of 10 kJ/mol (3.1%), and passes the marks that were set beforehand.", "check_of_the_search": "Of 139 random reactions that were searched again, with 2.5 times the effort and other random starts, 0 of 263 species and 2 of 32 saddles came out over 4 kJ/mol lower. The largest fall in a barrier was 41 kJ/mol (13%). The reaction enthalpies moved by a mean of 0.1 kJ/mol (0.04%). That leaves out 1 whose repeat hadn't ended.", "products_less_reactants": {"enthalpy_at_298_K_kJ_per_mol": {"ωB97M-V": 515.2, "PBE0-D3(BJ)": 481.7, "r²SCAN-D4": 477.4, "ωB97M(2)": 517.3, "CCSD(T)": 523.0}, "agreement": "The 5 values agree on its sign. They span 46 kJ/mol, or 9% of ωB97M-V's.", "its_parts_kJ_per_mol": {"ωB97M-V electronic energy": 533.1, "spin–orbit shift": -0.8, "PBE0-D3(BJ) zero-point energy": -20.0, "heating to 298 K": 2.8}, "PBE0-D3(BJ)_entropy_at_298_K_J_per_mol_K": 191, "ωB97M-V_Gibbs_energy_at_1_bar_kJ_per_mol": {"298 K": 458, "500 K": 418, "700 K": 379}, "D3(BJ)_dispersion's_part_of_PBE0's_value_kJ_per_mol": 10.1}, "the_broken_bond_in_PBE0-D3(BJ)": {"ligand": "OMe", "distances_Å": {"Si–O": 1.612}, "bond_order": 0.8, "relaxed_force_constant_N_per_m": 519, "ligand's_intrinsic_charge_e": -0.43, "ligand's_Bader_charge_e": -0.8, "electronic_energy_to_part_the_unrelaxed_fragments_kJ_per_mol": 510, "their_relaxation_afterwards_kJ_per_mol": {"the rest": -5, "the ligand": -6}}, "ceilings_on_the_rate": {"method": "A rough ceiling, as no path was searched: the equilibrium constant, times the rate at which the two products would rejoin if every collision of hard spheres 5 Å across did so, and at most kT/h. A barrier to rejoining, a change of spin or the need to line up makes the real rate lower, perhaps by powers of ten. It's the forward rate alone, in the high-pressure limit, so a small molecule at a reactor's pressure can be far slower, and a surface far faster. The rates aren't checked against measurements, and an error of 10 kJ/mol changes one 8-fold at 300 °C. The methods share their entropies, whose error can be tenfold too, and isn't in the spread.", "200 °C": {"log10_of_the_rate_per_s": {"ωB97M-V": -36.9, "PBE0-D3(BJ)": -33.2, "r²SCAN-D4": -32.7, "ωB97M(2)": -37.1, "CCSD(T)": -37.8}, "spread_across_methods_in_powers_of_ten": 5.0, "in_ωB97M-V": {"set_by": "the products' parting", "ΔH_kJ_per_mol": 515, "log10_of_the_prefactor_of_exp(−ΔH/RT)_per_s": 19.9}}, "300 °C": {"log10_of_the_rate_per_s": {"ωB97M-V": -27.0, "PBE0-D3(BJ)": -23.9, "r²SCAN-D4": -23.5, "ωB97M(2)": -27.2, "CCSD(T)": -27.7}, "spread_across_methods_in_powers_of_ten": 4.2, "in_ωB97M-V": {"set_by": "the products' parting", "ΔH_kJ_per_mol": 514, "log10_of_the_prefactor_of_exp(−ΔH/RT)_per_s": 19.9}}, "400 °C": {"log10_of_the_rate_per_s": {"ωB97M-V": -20.0, "PBE0-D3(BJ)": -17.4, "r²SCAN-D4": -17.1, "ωB97M(2)": -20.2, "CCSD(T)": -20.6}, "spread_across_methods_in_powers_of_ten": 3.5, "in_ωB97M-V": {"set_by": "the products' parting", "ΔH_kJ_per_mol": 513, "log10_of_the_prefactor_of_exp(−ΔH/RT)_per_s": 19.8}}}, "species": [{"species": "Si(CF3)(OMe)3", "name": "trimethoxy(trifluoromethyl)silane", "formula": "C4H9F3O3Si", "spin": "singlet", "starts_relaxed": {"by the learned potential": 36, "by DFT, until clearly higher": 3}, "in_PBE0-D3(BJ)": {"bonds_to_the_centre": [{"ligand": "CF3", "count": 1, "distances_Å": {"Si–C": 1.93}, "bond_order": 0.69, "relaxed_force_constant_N_per_m": 256, "ligand's_intrinsic_charge_e": -0.38}, {"ligand": "OMe", "count": 3, "distances_Å": {"Si–O": 1.612}, "bond_order": 0.8, "relaxed_force_constant_N_per_m": 519, "ligand's_intrinsic_charge_e": -0.43}], "angles_degrees": {"C–Si–O": [108], "O–Si–O": [111]}, "centre's_charge_e": {"intrinsic": 1.68, "Bader": 3.19}, "dipole_moment_D": 1.85, "highest_filled_level_eV": -8.45, "orbital_gap_eV": 8.31, "zero_point_energy_kJ_per_mol": 376.8, "entropy_at_298_K_J_per_mol_K": 501, "strongest_harmonic_infrared_bands_[cm⁻¹,km/mol]": [[866, 147], [1104, 214], [1164, 811], [1222, 513], [3043, 158]], "atoms_Å": "Si 0.000 0.000 0.000; F -1.703 -2.067 0.600; C -1.017 -1.087 1.228; F -0.235 -1.696 2.145; F -1.927 -0.368 1.920; C -1.567 -0.221 -2.205; O -1.000 0.530 -1.148; H -0.801 -0.794 -2.732; H -2.330 -0.906 -1.829; H -2.029 0.478 -2.901; C 2.338 -1.378 0.008; O 1.165 -0.916 -0.634; H 2.859 -0.559 0.507; H 2.991 -1.802 -0.754; H 2.101 -2.151 0.741; C -0.057 2.362 1.335; O 0.628 1.234 0.826; H -0.683 2.819 0.565; H -0.681 2.086 2.187; H 0.689 3.086 1.662"}}, {"species": "Si(CF3)(OMe)2", "name": "dimethoxo(trifluoromethyl)silicon", "formula": "C3H6F3O2Si", "spin": "doublet", "⟨S²⟩_in_ωB97M-V": 0.752, "starts_relaxed": {"by the learned potential": 32, "by DFT, until clearly higher": 3}, "in_PBE0-D3(BJ)": {"bonds_to_the_centre": [{"ligand": "CF3", "count": 1, "distances_Å": {"Si–C": 1.954}, "bond_order": 0.77, "relaxed_force_constant_N_per_m": 220, "ligand's_intrinsic_charge_e": -0.31}, {"ligand": "OMe", "count": 2, "distances_Å": {"Si–O": 1.623}, "bond_order": 0.88, "relaxed_force_constant_N_per_m": 488, "ligand's_intrinsic_charge_e": -0.41}], "angles_degrees": {"C–Si–O": [103, 109], "O–Si–O": [109]}, "centre's_charge_e": {"intrinsic": 1.14, "Bader": 2.32}, "centre's_intrinsic_spin_population": 0.73, "dipole_moment_D": 3.36, "highest_filled_level_eV": -6.26, "orbital_gap_eV": 3.74, "zero_point_energy_kJ_per_mol": 261.3, "entropy_at_298_K_J_per_mol_K": 458, "strongest_harmonic_infrared_bands_[cm⁻¹,km/mol]": [[1134, 133], [1150, 771], [1198, 116], [1211, 178], [3039, 118]], "atoms_Å": "Si 0.000 0.000 0.000; F -2.370 1.378 0.368; C -1.048 1.590 0.436; F -0.776 1.984 1.701; F -0.773 2.636 -0.360; C 0.364 -1.076 -2.474; O -0.342 -0.254 -1.566; H 1.426 -0.825 -2.486; H 0.246 -2.131 -2.218; H -0.054 -0.907 -3.466; C 2.315 0.550 1.347; O 1.587 0.353 0.150; H 2.066 1.513 1.797; H 3.375 0.540 1.097; H 2.116 -0.243 2.072"}}, {"species": "OMe", "name": "methoxyl radical", "formula": "CH3O", "smiles": "C[O]", "spin": "doublet", "⟨S²⟩_in_ωB97M-V": 0.754}], "run_times": ["search over shapes, conformers and spins, with the learned potential OrbMol-v2, 3 runs (5 to 20 atoms): 16 to 137 s each on 4 vCPUs (AMD EPYC).", "PBE0-D3(BJ) relaxations and vibrations, in the DFT code, 2 runs (15 to 20 atoms): 153 to 200 s each on 8 vCPUs (AMD EPYC).", "single points in four functionals, with PBE0's charges and bond orders, in the DFT code, 2 runs (15 to 20 atoms): 76 to 106 s each on 8 vCPUs (AMD EPYC).", "PBE0-D3(BJ) relaxations and vibrations, in the DFT code (5 atoms): 26 s on 4 vCPUs (AMD EPYC).", "single points in four functionals, with PBE0's charges and bond orders, in the DFT code (5 atoms): 17 s on 4 vCPUs (AMD EPYC).", "CCSD(T) in a triple-zeta basis, and MP2 in a quadruple-zeta one, in the DFT code, 2 runs (15 to 20 atoms): 604 to 687 s each on 32 vCPUs (AMD EPYC).", "CCSD(T) in a triple-zeta basis, and MP2 in a quadruple-zeta one, in the DFT code, in which at least one calculation stopped for want of memory (15 atoms): 51 s on 16 vCPUs (AMD EPYC).", "CCSD(T) in a triple-zeta basis, and MP2 in a quadruple-zeta one, in the DFT code (5 atoms): 16 s on 4 vCPUs (AMD EPYC).", "PBE0-D3(BJ) single points of the two unrelaxed fragments, in the DFT code (15 atoms): 9 s on 8 vCPUs (AMD EPYC)."]}